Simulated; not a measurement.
{"material": "amorphous SiO₂/largely crystalline HfO₂ with an oxide layer of 75% Ra and 25% Y", "family": "dipole layers between amorphous silica and largely crystalline hafnia", "design": {"dopant": "Ra", "codopant": "Y", "share": 25}, "added_cations_1e14_per_cm2": {"Ra": 5.44, "Y": 1.81}, "method": "Learned potentials made this structure. NEP89 quenched the two films, and PET-MAD relaxed them, and then, with every mass set to 25 u, melted the middle of the stack at 5000 K, held it at 3200 K for 4.5 ps, cooled it to 1400 K in 9 ps and then to 100 K, and relaxed it. r²SCAN at 500 eV (PAW, Γ point, dipole correction) then relaxed it for up to 12 steps, towards 0.12 eV/Å. Atoms tagged 0 stayed where the potentials put them, and those tagged 2 moved as one body. The undoped stacks' and crystalline oxides' values were calculated beforehand in the DFT code, with the same PAW files. A threshold shift is the vacuum step of a blank, which is the same stack with a layer of HfO₂, less this stack's.", "check_against_measurements": "This method missed its check: for six elements, differences between mean shifts were 0.32 V off, where 0.25 was allowed and predicting no change gives 0.44. That supports a large change's direction, and not its size. The other quantities are unchecked. No measured shift was compared for Ra. Measured with Y alone, in other stacks: −0.14 V for 0.1 nm of its oxide, and −0.22 V for 0.7 nm (Zheng et al., IEEE Transactions on Electron Devices, 2022).", "limits": "There is no silicon channel, gate metal or fixed charge, and the layer was put at the interface by hand. The potentials have no explicit long-range electrostatics. PET-MAD's energies favour large dipoles more than r²SCAN's do, so it probably exaggerates differences between layers. The slab's free faces can set its gap. The melt's height is fixed by an assumed volume for each oxide, which the added thickness mostly repeats.", "note": "This is one small glass. Its step scatters from glass to glass by 0.6 to 1.2 V, depending on the layer, so only the mean of many is a prediction. A state's shares are as the DFT code divides it among the atoms, and another division would give other shares.", "zero_of_the_shifts": "The blank only adds HfO₂ to HfO₂, which should shift nothing, yet its vacuum step lies 0.26 ± 0.05 V from that of the stack with no layer, for an unknown cause. So the zero of these shifts is unsure by about that much, and those from the blank were mostly more negative than the measured ones.", "threshold_shift_of_all_cells_V": {"mean": -0.952, "standard_error": 0.089, "cells": 128, "mean_from_the_stack_with_no_layer": -0.687}, "r2SCAN": {"vacuum_step_hafnia_less_silica_eV": -1.278, "slab_gap_eV": 4.169, "highest_filled_state_shares": {"O": 0.94, "Si": 0.02, "Hf": 0.0, "Ra": 0.03, "Y": 0.01}, "lowest_empty_state_shares": {"O": 0.41, "Si": 0.0, "Hf": 0.59, "Ra": 0.0, "Y": 0.0}, "threshold_shift_V": -0.344, "largest_force_left_eV_per_angstrom": 0.111, "dopants": {"Ra": {"effective_coordination_number": 6.16, "oxygen_bond_angstrom": 2.831, "share_of_its_oxygens_on_Si": 0.33, "share_of_its_oxygens_on_Hf": 0.77}, "Y": {"effective_coordination_number": 4.85, "oxygen_bond_angstrom": 2.229, "share_of_its_oxygens_on_Si": 0.91, "share_of_its_oxygens_on_Hf": 0.27}}, "Si_O_Si_bridges": 41, "oxygens_on_one_Si": 14, "O_O_bonds": 0}, "structure_from_the_learned_potentials": {"cell_angstrom": [10.5, 10.5, 30.0], "elements": "O Si O Si O O O Si Si Si Si O O O O O O O Si O O O O O O O O Si Si O O O Si Si Si Si O O O O O Si O Si Si O O Si O O O Si Si Si O O Si O O O O O O O O O O Si Si O O Si O O O O Hf O Hf O Hf O O O O O O O Hf O O O O Hf O Hf Hf Hf Hf Hf O O O O O O O O Hf Hf O O O O O O O O Hf Hf O O Hf O Hf O O Hf O Hf O Hf O O Hf O Hf O Hf Hf O Hf O O O Ra Y O Ra O O O Ra Ra O O O Ra Y O Ra", "tags": "11100011011101111000110011011101001011001111000111100000000100000100000112211211111112122112122122112222121111211122211212222222211211212212112211111111111111111", "positions_angstrom": [[0.337, 5.145, 12.256], [6.665, 6.528, 12.929], [6.241, 2.342, 9.995], [8.991, 2.382, 6.46], [5.299, 9.043, 7.359], [9.316, 6.219, 5.374], [9.276, 8.586, 13.31], [9.749, 1.817, 11.458], [4.609, 7.704, 7.942], [1.882, 7.647, 16.095], [5.719, 0.406, 13.003], [1.88, 10.433, 10.361], [9.418, 9.768, 7.721], [0.643, 2.716, 11.376], [6.903, 5.582, 9.704], [5.497, 6.23, 11.748], [4.308, 5.113, 9.705], [3.86, 3.095, 8.247], [1.38, 1.75, 6.819], [6.755, 5.609, 5.366], [1.121, 6.185, 16.145], [4.892, 7.578, 9.543], [10.026, 8.776, 5.373], [5.055, 3.831, 6.107], [5.512, 2.089, 12.612], [8.746, 1.562, 10.175], [8.08, 2.36, 7.814], [5.462, 6.141, 10.104], [1.485, 4.173, 11.444], [8.935, 2.511, 12.691], [10.437, 7.407, 7.571], [7.242, 0.067, 13.506], [5.292, 5.45, 6.04], [2.692, 6.386, 6.391], [2.741, 0.994, 9.517], [8.342, 5.941, 8.999], [8.123, 5.792, 12.782], [9.539, 5.753, 10.011], [0.071, 2.704, 6.732], [8.96, 0.892, 5.755], [1.904, 4.322, 9.855], [7.833, 9.027, 13.84], [1.198, 8.494, 12.044], [0.69, 9.642, 11.063], [9.948, 10.167, 6.223], [8.339, 5.241, 7.559], [8.464, 3.611, 5.541], [7.462, 1.621, 9.131], [0.56, 3.478, 14.67], [0.768, 8.886, 16.184], [6.799, 8.14, 12.878], [4.161, 2.634, 6.725], [5.199, 0.071, 7.874], [8.218, 5.172, 5.94], [0.951, 0.298, 6.22], [2.693, 2.35, 6.053], [10.4, 7.28, 5.94], [2.547, 5.174, 7.484], [3.906, 0.121, 8.852], [10.23, 8.767, 10.025], [8.208, 7.57, 8.84], [5.4, 6.366, 7.407], [3.919, 6.022, 5.356], [6.625, 0.3, 8.581], [1.715, 1.569, 8.382], [3.586, 1.907, 10.62], [4.995, 1.237, 6.748], [9.597, 8.398, 8.571], [3.162, 4.442, 8.812], [3.12, 7.67, 7.285], [1.366, 6.71, 5.539], [5.164, 1.684, 11.024], [5.782, 6.117, 14.198], [1.775, 9.62, 24.639], [1.776, 6.122, 24.644], [2.758, 7.886, 14.729], [4.807, 4.405, 20.389], [1.773, 2.62, 24.64], [1.396, 9.657, 18.088], [0.158, 6.044, 21.002], [9.568, 0.691, 20.435], [7.017, 4.171, 19.816], [8.108, 1.621, 19.539], [5.453, 6.279, 20.922], [8.198, 6.618, 20.217], [4.18, 4.373, 22.63], [7.608, 8.739, 15.412], [9.43, 4.378, 22.629], [2.926, 7.871, 24.215], [8.298, 9.305, 20.299], [3.362, 2.757, 15.876], [9.433, 7.87, 22.63], [1.678, 3.483, 17.732], [2.922, 0.871, 24.212], [6.701, 0.873, 22.826], [3.325, 2.141, 17.752], [0.34, 9.62, 23.11], [5.591, 6.122, 23.114], [6.632, 8.066, 20.252], [9.818, 7.903, 20.486], [9.426, 0.877, 22.627], [1.455, 4.373, 22.825], [9.466, 9.624, 24.578], [9.464, 2.625, 24.58], [6.252, 7.931, 18.432], [9.468, 6.122, 24.586], [9.938, 4.304, 19.0], [2.771, 9.908, 19.613], [4.035, 0.667, 20.486], [8.821, 4.73, 20.527], [6.705, 4.374, 22.824], [0.057, 2.573, 20.957], [2.646, 2.12, 19.781], [0.271, 8.023, 18.789], [4.176, 0.872, 22.63], [7.027, 6.122, 24.643], [4.217, 9.623, 24.588], [8.531, 4.426, 15.267], [9.474, 4.19, 13.601], [8.172, 0.873, 24.212], [5.376, 9.596, 20.934], [4.217, 6.12, 24.583], [8.176, 7.871, 24.214], [1.46, 7.872, 22.824], [2.922, 4.37, 24.214], [7.024, 2.624, 24.641], [6.707, 7.871, 22.826], [5.587, 2.623, 23.114], [7.026, 9.621, 24.64], [1.315, 3.684, 19.739], [2.856, 4.853, 20.156], [5.588, 9.621, 23.115], [4.91, 0.988, 18.652], [0.298, 9.603, 21.059], [0.337, 2.623, 23.111], [2.47, 0.491, 17.004], [8.174, 4.373, 24.213], [1.451, 0.872, 22.823], [1.972, 4.286, 15.808], [0.339, 6.123, 23.114], [5.282, 2.485, 20.934], [6.444, 2.406, 18.839], [4.182, 7.878, 22.633], [4.214, 2.622, 24.582], [2.766, 4.511, 12.36], [5.727, 3.562, 14.929], [3.622, 6.298, 13.367], [6.906, 2.314, 16.97], [9.43, 2.2, 16.78], [0.03, 0.524, 18.684], [5.445, 0.091, 11.392], [2.773, 8.003, 17.437], [5.152, 9.251, 16.512], [8.862, 6.856, 16.755], [4.617, 10.468, 14.058], [4.722, 3.664, 18.497], [3.494, 5.227, 15.113], [1.969, 10.482, 14.091], [9.858, 7.062, 11.756], [10.313, 0.312, 11.812], [2.912, 7.431, 20.285]]}, "structure_after_r2SCAN": {"cell_angstrom": [10.5, 10.5, 30.0], "elements": "O Si O Si O O O Si Si Si Si O O O O O O O Si O O O O O O O O Si Si O O O Si Si Si Si O O O O O Si O Si Si O O Si O O O Si Si Si O O Si O O O O O O O O O O Si Si O O Si O O O O Hf O Hf O Hf O O O O O O O Hf O O O O Hf O Hf Hf Hf Hf Hf O O O O O O O O Hf Hf O O O O O O O O Hf Hf O O Hf O Hf O O Hf O Hf O Hf O O Hf O Hf O Hf Hf O Hf O O O Ra Y O Ra O O O Ra Ra O O O Ra Y O Ra", "tags": "11100011011101111000110011011101001011001111000111100000000100000100000112211211111112122112122122112222121111211122211212222222211211212212112211111111111111111", "positions_angstrom": [[0.348, 4.902, 12.229], [6.64, 6.237, 12.988], [6.274, 2.29, 10.056], [8.991, 2.382, 6.46], [5.299, 9.043, 7.359], [9.316, 6.219, 5.374], [9.194, 8.42, 13.19], [9.713, 1.628, 11.346], [4.609, 7.704, 7.942], [1.572, 6.755, 15.716], [5.676, 0.135, 12.912], [1.866, 10.354, 10.313], [9.418, 9.768, 7.721], [0.55, 2.542, 11.107], [6.899, 5.573, 9.681], [5.497, 6.013, 11.761], [4.284, 5.111, 9.715], [3.86, 3.095, 8.247], [1.38, 1.75, 6.819], [6.755, 5.609, 5.366], [0.804, 5.303, 15.568], [4.905, 7.549, 9.546], [10.026, 8.776, 5.373], [5.055, 3.831, 6.107], [5.454, 1.844, 12.66], [8.766, 1.324, 10.055], [8.08, 2.36, 7.814], [5.463, 6.107, 10.12], [1.406, 3.935, 11.346], [8.812, 2.346, 12.476], [10.437, 7.407, 7.571], [7.216, -0.161, 13.379], [5.292, 5.45, 6.04], [2.692, 6.386, 6.391], [2.723, 0.958, 9.524], [8.342, 5.941, 8.999], [8.145, 5.599, 12.857], [9.538, 5.716, 9.998], [0.071, 2.704, 6.732], [8.96, 0.892, 5.755], [1.877, 4.292, 9.808], [7.771, 8.82, 13.8], [1.211, 8.357, 11.961], [0.698, 9.538, 11.032], [9.948, 10.167, 6.223], [8.339, 5.241, 7.559], [8.464, 3.611, 5.541], [7.462, 1.589, 9.122], [0.442, 2.722, 14.356], [0.4, 7.912, 15.873], [6.69, 7.851, 12.991], [4.161, 2.634, 6.725], [5.199, 0.071, 7.874], [8.218, 5.172, 5.94], [0.951, 0.298, 6.22], [2.693, 2.35, 6.053], [10.4, 7.28, 5.94], [2.547, 5.174, 7.484], [3.906, 0.121, 8.852], [10.228, 8.704, 10.008], [8.208, 7.57, 8.84], [5.4, 6.366, 7.407], [3.919, 6.022, 5.356], [6.625, 0.3, 8.581], [1.715, 1.569, 8.382], [3.598, 1.848, 10.608], [4.995, 1.237, 6.748], [9.597, 8.398, 8.571], [3.162, 4.442, 8.812], [3.12, 7.67, 7.285], [1.366, 6.71, 5.539], [5.167, 1.571, 11.038], [5.762, 5.697, 14.226], [1.316, 8.281, 24.304], [1.317, 4.783, 24.308], [2.554, 7.148, 14.465], [4.376, 3.129, 20.084], [1.314, 1.28, 24.304], [1.0, 8.572, 17.78], [-0.262, 4.694, 20.644], [9.169, -0.589, 20.099], [6.604, 2.877, 19.594], [7.524, 0.216, 19.536], [5.043, 4.98, 20.582], [7.802, 5.311, 19.818], [3.721, 3.033, 22.295], [7.6, 8.596, 15.381], [8.97, 3.038, 22.293], [2.467, 6.532, 23.88], [7.895, 7.959, 19.938], [3.075, 1.796, 15.573], [8.974, 6.531, 22.295], [1.393, 2.533, 17.436], [2.463, -0.469, 23.877], [6.242, -0.466, 22.491], [2.977, 1.104, 17.429], [-0.119, 8.281, 22.775], [5.132, 4.782, 22.779], [6.235, 6.75, 19.862], [9.412, 6.592, 20.127], [8.967, -0.463, 22.292], [0.996, 3.033, 22.49], [9.007, 8.285, 24.243], [9.005, 1.285, 24.244], [5.916, 6.734, 18.034], [9.009, 4.783, 24.25], [9.499, 2.902, 18.672], [2.306, 8.759, 19.348], [3.677, -0.598, 20.12], [8.416, 3.42, 20.179], [6.246, 3.034, 22.489], [-0.334, 1.26, 20.645], [2.263, 0.961, 19.43], [-0.121, 6.869, 18.456], [3.717, -0.468, 22.294], [6.568, 4.782, 24.307], [3.758, 8.284, 24.252], [8.392, 3.778, 15.148], [9.438, 3.847, 13.559], [7.713, -0.467, 23.876], [4.929, 8.271, 20.577], [3.758, 4.78, 24.248], [7.717, 6.532, 23.879], [1.001, 6.532, 22.488], [2.463, 3.03, 23.878], [6.565, 1.285, 24.306], [6.248, 6.531, 22.49], [5.128, 1.284, 22.778], [6.567, 8.281, 24.305], [0.916, 2.477, 19.448], [2.453, 3.653, 19.854], [5.129, 8.282, 22.779], [4.521, -0.194, 18.282], [-0.14, 8.293, 20.739], [-0.122, 1.283, 22.775], [2.083, -0.539, 16.743], [7.715, 3.033, 23.878], [0.992, -0.468, 22.488], [1.814, 3.428, 15.576], [-0.12, 4.784, 22.779], [4.832, 1.197, 20.633], [6.116, 1.151, 18.575], [3.723, 6.538, 22.297], [3.755, 1.282, 24.247], [2.707, 3.995, 12.274], [5.657, 3.033, 15.186], [3.618, 5.603, 13.348], [6.763, 1.26, 16.798], [9.215, 1.145, 16.308], [-0.445, -0.619, 18.315], [5.442, -0.045, 11.273], [2.39, 6.975, 17.12], [4.903, 8.271, 16.135], [8.573, 6.31, 16.412], [4.6, 10.029, 13.9], [4.42, 2.49, 18.16], [3.382, 4.46, 15.087], [1.937, 10.013, 14.053], [9.934, 6.887, 11.804], [10.321, 0.179, 11.814], [2.518, 6.238, 19.888]]}, "run_times": ["melt and quench of 2 cells with the learned potential PET-MAD, 64 runs (161 atoms): 4,298 to 8,013 s each on 4 vCPUs (AMD EPYC).", "r²SCAN relaxation, 128 runs (161 atoms): 317 to 2,439 s each on 16 vCPUs (AMD EPYC, Intel Xeon).", "HSE06 single point, 4 runs (161 atoms): 705 to 939 s each on 16 vCPUs (AMD EPYC, Intel Xeon)."]}